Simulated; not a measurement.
{"formula": "Sr3TeO6", "space_group": "R-3", "property": "spin–orbit splittings at the band edges", "method": {"name": "r²SCAN with spin–orbit coupling", "program": "dft", "known_error": "In our tests on 11 semiconductors with no atom heavier than tellurium, r²SCAN's split-off energies were typically 5% under the measured ones (in Carrier and Wei, arXiv:cond-mat/0403409), while its gaps are usually too narrow, and its spin splittings have had only one test against measurement (Sakano et al., arXiv:1205.3005)."}, "notes": ["The bands, and so the gap, were made self-consistent with spin–orbit coupling, with no atom moved.", "The crystal has an inversion, which with time reversal keeps every level twofold, so no band's spins are split.", "Coordinates of k are in the reciprocal axes of the conventional cell.", "The remaining notes are on the crystal's structure and ground state.", "The gap in r²SCAN is typically 20 to 30% too narrow, by our tests."], "caution": "The crystal's structure or ground state is in some doubt; see the notes after the results.", "structure": {"cell": {"a": 6.047, "c": 14.208}, "sites": [["Sr", "3a", 0, 0, 0], ["Sr", "6c", 0, 0, 0.2613], ["Te", "3b", 0, 0, 0.5], ["O", "18f", 0.0506, 0.4372, 0.2457]], "relaxed_in": "r²SCAN", "starting_structure": "a calculated one from the Materials Project"}, "values": {"r²SCAN_gap_without_the_coupling_eV": 4.11, "r²SCAN_gap_with_the_coupling_eV": 4.12, "valence_top_at": "zone-boundary point k = (0.5, 0, 0.5)", "conduction_bottom_at": "Γ", "valence_spin_splitting_meV": 0, "valence_spin_splitting_coefficient_α_eV_Å": 0, "conduction_spin_splitting_meV": 0, "conduction_spin_splitting_coefficient_α_eV_Å": 0}, "ground_state": {"method": "r²SCAN", "program": "dft", "energy_above_hull_meV_per_atom": 20, "magnetic_order": "none"}, "notes_on_the_results": {"notes": ["Without the coupling, neither edge is a threefold level that lies clear of the other bands, so no split-off energy is given.", "The remaining notes are on the crystal's structure and ground state.", "The crystal's relaxation began in space group R3 with 10 atoms in the primitive cell, and ended within 0.03 Å of the higher symmetry of space group R-3.", "The crystal lies 20 meV per atom above another structure of this formula, a measured one (COD 8104520) in space group P-1."]}, "run_times": {"this_property": ["r²SCAN+SOC single point with band energies (10 atoms, 4×4×4 k-mesh, with a search for the band edges over many further k-points): 5 s on 16 vCPUs (AMD EPYC)."]}}